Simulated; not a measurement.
{"formula": "Hf2NiRh", "space_group": "P2_1/m", "property": "relaxed structure and formation energy", "method": {"name": "r²SCAN", "program": "dft", "known_error": "On alloys and other crystals with few anions or none in our tests, it missed measured formation enthalpies by 0.05 eV per atom and volumes by 1.5% on average. Its competing phases and elements may have used any of our builds. Put on one zero, their energies agreed within 0.13 meV per atom in nine of ten, but about one magnetic run in fifty ended in another state."}, "notes": ["The values with spin–orbit coupling rest on a further run, with no atom moved. All the others leave it out.", "The hull is built from a list of measured and predicted phases of these elements, in the same method. Most of those were relaxed by a learned potential and then loosely by DFT, which in a few left the potential's cell as it was.", "In our tests the cohesive energies of 22 transition metals missed by 0.4 eV per atom on average, and a compound carries its elements' errors in proportion.", "The states at the Fermi level are averaged over about 0.1 eV.", "A label such as Hf1 counts that element's sites, in the structure's order.", "The formation energy is relative to hcp Hf, ferromagnetic fcc Ni and fcc Rh."], "values": {"formation_energy_eV_per_atom": -0.693, "energy_above_hull_meV_per_atom": 30, "cohesive_energy_eV_per_atom": 6.4, "band_gap_eV": 0.0, "states_at_fermi_level_per_eV_per_atom": 0.61, "unenhanced_sommerfeld_coefficient_mJ_per_K2_per_mol_of_atoms": 1.44, "density_g_per_cm3": 12.76, "volume_Å3_per_atom": 16.87, "magnetic_order": "none", "formation_energy_with_spin_orbit_eV_per_atom": -0.7, "band_gap_with_spin_orbit_eV": 0.0, "states_at_fermi_level_with_spin_orbit_per_eV_per_atom": 0.6, "dimensions_of_bonding": 3, "is_polar": false, "nearest_neighbours_Å": {"Hf–Ni": 2.64, "Hf–Rh": 2.69}, "neighbours": {"Hf1": "4 Ni (1 at 2.64, 2 at 2.68 and 1 at 2.80 Å), 3 Rh (2 at 2.70 and 1 at 2.80 Å) and 6 Hf at 3.21 to 3.42 Å", "Hf2": "4 Rh (1 at 2.69, 2 at 2.73 and 1 at 2.79 Å), 3 Ni (2 at 2.72 and 1 at 2.78 Å) and 8 Hf at 3.21 to 3.47 Å", "Ni": "7 Hf at 2.64 to 2.80 Å and 3 Rh (2 at 2.74 and 1 at 3.16 Å)", "Rh": "7 Hf at 2.69 to 2.80 Å and 3 Ni (2 at 2.74 and 1 at 3.16 Å)"}, "lowest_mixture_of_other_formulas": [{"formula": "HfNi", "space_group": "Cmcm", "share_of_atoms": 0.5, "formation_energy_eV_per_atom": -0.5, "structure_is_from": "the Materials Project"}, {"formula": "HfRh", "space_group": "Cmcm", "share_of_atoms": 0.5, "formation_energy_eV_per_atom": -0.946, "structure_is_by_analogy": true}], "energy_above_that_mixture_meV_per_atom": 30}, "structure": {"cell": {"a": 5.202, "b": 4.214, "c": 6.478, "beta": 108.13}, "sites": [["Hf", "2e", 0.2094, 0.25, 0.4306], ["Hf", "2e", 0.2244, 0.25, 0.93], ["Ni", "2e", 0.6746, 0.25, 0.2995], ["Rh", "2e", 0.6793, 0.25, 0.7885]], "relaxed_in": "r²SCAN", "before_relaxation": {"source": "a guess, made by putting other elements into a known structure and scaling its cell", "space_group": "P2_1/m", "cell": {"a": 5.366, "b": 3.875, "c": 6.931, "beta": 109.74}, "sites": [["Hf", "2e", 0.229, 0.25, 0.4351], ["Hf", "2e", 0.23, 0.25, 0.9337], ["Ni", "2e", 0.6837, 0.25, 0.2961], ["Rh", "2e", 0.6874, 0.25, 0.7921]]}}, "notes_on_the_results": {"notes": ["DFT reaches this structure both by itself and after a learned potential has taken the relaxation's first steps. No distortion of lower symmetry was looked for, except any that an order of spins or orbitals brings, so the crystal may be unstable against one.", "Another structure of this formula, one built by analogy with a form of Hf₂FeRh, in space group Fm-3m, lies 78 meV per atom above the crystal.", "No lower state came from starting with parallel or opposed spins."]}, "run_times": {"relaxation_and_ground_state": ["The learned potential PET-OMat, first guess at the structure, which DFT may not use (8 atoms): 9 s on 4 vCPUs (AMD EPYC).", "r²SCAN single point, 8 runs (8 atoms): from 15 s (240 k-points, light settings) to 49 s (240 k-points, spin-polarised, light settings) on 4 vCPUs (AMD EPYC), summing to 3.4 min.", "r²SCAN single point, 5 runs: from 13 s (8 atoms, 640 k-points) to 33 s (16 atoms, 120 k-points, spin-polarised, light settings) on 16 vCPUs (AMD EPYC), summing to 1.8 min.", "r²SCAN relaxation (8 atoms, 294 k-points, 6 steps): 17 s on 16 vCPUs (AMD EPYC).", "r²SCAN relaxation, 2 runs (8 atoms, 120 k-points): 19 s (4 steps) and 29 s (6 steps) on 4 vCPUs (AMD EPYC).", "r²SCAN single point with band energies (8 atoms, 336 k-points, bands at 465 k-points): 15 s on 16 vCPUs (AMD EPYC).", "r²SCAN single point with density of states (8 atoms, 150 k-points, 1,200-point k-mesh for the density of states): 11 s on 16 vCPUs (AMD EPYC).", "r²SCAN+SOC single point with density of states (8 atoms, 150 k-points, 1,200-point k-mesh for the density of states): 50 s on 16 vCPUs (AMD EPYC).", "Together these used 71 vCPU-minutes."]}}